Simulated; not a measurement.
{"formula": "CdMnTeO6", "space_group": "P-31c", "property": "effective masses", "method": {"name": "r²SCAN+U without spin–orbit coupling or phonons, as the bare bands' conductivity masses, averaged over each edge's carriers at 300 K", "program": "The DFT code and BoltzTraP2 26.3.1", "known_error": "We have no test on magnets, whose masses depend strongly on the functional and the U."}, "notes": ["A carrier's mass is the harmonic mean over directions.", "The distance to the next band is the least at one k-point, among the states within 0.1 eV of the edge.", "A density-of-states mass is that of one band with both spins which would hold as many carriers.", "The moments are held in their order, which a real crystal may have lost at 300 K. Another order, even of nearly the same energy, can halve or double a heavy mass.", "These masses can depend strongly on the U, and with the same U two codes differed by a quarter in one of our tests. Real carriers in such a crystal may hop as small polarons, which are left out.", "Coordinates of k are in the reciprocal axes of the conventional cell.", "The remaining notes are on the crystal's structure and ground state.", "In our tests on oxides, the gap in r²SCAN with a U missed measured ones by 0.5 eV on average, and was about as often too wide as too narrow.", "r²SCAN+U can choose the wrong magnetic order, or give one to a crystal that really has none."], "caution": "The crystal's structure or ground state is in some doubt; see the notes after the results.", "structure": {"cell": {"a": 5.054, "c": 9.701}, "sites": [["Cd", "2b", 0, 0, 0], ["Mn", "2c", "1/3", "2/3", 0.25], ["Te", "2d", "2/3", "1/3", 0.25], ["O", "12i", 0.0038, 0.3716, 0.1415]], "relaxed_in": "r²SCAN+U (U = 1.7 eV on Mn)", "starting_structure": "a calculated one from the Alexandria database"}, "values": {"electron_mass_mₑ": 2.5, "electron_masses_by_direction_mₑ": {"in the ab plane": 2.3, "along c": 2.9}, "electron_density_of_states_mass_mₑ": 4.5, "effective_density_of_conduction_states_at_300_K_per_cm3": 2.4e+20, "conduction_bottom_at": "near k = (0.23, 0.23, 0.47)", "distance_to_the_next_conduction_band_of_its_spin_eV": 0.02, "distance_to_the_conduction_bottom_of_the_other_spin_eV": 0.14, "hole_mass_mₑ": 2.8, "hole_masses_by_direction_mₑ": {"in the ab plane": 3.2, "along c": 2.2}, "hole_density_of_states_mass_mₑ": 4.5, "effective_density_of_valence_states_at_300_K_per_cm3": 2.4e+20, "valence_top_at": "near k = (0.65, −0.3, 0.33)", "distance_to_the_next_valence_band_of_its_spin_eV": 0.0, "distance_to_the_valence_top_of_the_other_spin_eV": 0.24}, "ground_state": {"method": "r²SCAN+U", "program": "dft", "energy_above_hull_meV_per_atom": 0, "magnetic_order": "ferromagnetic", "kind_of_order_is_decided_in_this_method": false}, "notes_on_the_results": {"notes": ["Two bands of one spin meet at the valence top, to within 5 meV.", "The remaining notes are on the crystal's structure and ground state.", "The magnetic order is undecided, since the lowest states are too close to rank with confidence.", "The gap depends on the order: in r²SCAN+U and on the same k-points, another state, with opposed spins and no net moment, has a gap that is 0.07 eV wider."]}, "run_times": {"this_property": ["r²SCAN+U single point with band energies, 6 runs (18 atoms, 256 k-points, spin-polarised): from 12 s (bands at 2 k-points) to 33 s (bands at 320 k-points) on 16 vCPUs, summing to 2.0 min.", "BoltzTraP2, band interpolation and Boltzmann transport (18 atoms, 13 bands, 289 irreducible k-points): 8 s on 4 vCPUs (AMD EPYC).", "Together these used 33 vCPU-minutes."]}}